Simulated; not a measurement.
{"material": "amorphous SiO₂/largely crystalline HfO₂ with an oxide layer of 75% La and 25% Nb", "family": "dipole layers between amorphous silica and largely crystalline hafnia", "design": {"dopant": "Nb", "codopant": "La", "share": 75}, "added_cations_1e14_per_cm2": {"La": 5.44, "Nb": 1.81}, "method": "Learned potentials made this structure. NEP89 quenched the two films, and PET-MAD relaxed them, and then, with every mass set to 25 u, melted the middle of the stack at 5000 K, held it at 3200 K for 4.5 ps, cooled it to 1400 K in 9 ps and then to 100 K, and relaxed it. r²SCAN at 500 eV (PAW, Γ point, dipole correction) then relaxed it for up to 12 steps, towards 0.12 eV/Å. Atoms tagged 0 stayed where the potentials put them, and those tagged 2 moved as one body. The undoped stacks' and crystalline oxides' values were calculated beforehand in the DFT code, with the same PAW files. A threshold shift is the vacuum step of a blank, which is the same stack with a layer of HfO₂, less this stack's.", "check_against_measurements": "This method missed its check: for six elements, differences between mean shifts were 0.32 V off, where 0.25 was allowed and predicting no change gives 0.44. That supports a large change's direction, and not its size. The other quantities are unchecked. No measured shift was compared for Nb.", "limits": "There is no silicon channel, gate metal or fixed charge, and the layer was put at the interface by hand. The potentials have no explicit long-range electrostatics. PET-MAD's energies favour large dipoles more than r²SCAN's do, so it probably exaggerates differences between layers. The slab's free faces can set its gap. The melt's height is fixed by an assumed volume for each oxide, which the added thickness mostly repeats.", "note": "This is one small glass. Its step scatters from glass to glass by 0.6 to 1.2 V, depending on the layer, so only the mean of many is a prediction. A state's shares are as the DFT code divides it among the atoms, and another division would give other shares.", "zero_of_the_shifts": "The blank only adds HfO₂ to HfO₂, which should shift nothing, yet its vacuum step lies 0.26 ± 0.05 V from that of the stack with no layer, for an unknown cause. So the zero of these shifts is unsure by about that much, and those from the blank were mostly more negative than the measured ones.", "threshold_shift_of_all_cells_V": {"mean": -0.548, "standard_error": 0.065, "cells": 128, "mean_from_the_stack_with_no_layer": -0.283}, "r2SCAN": {"vacuum_step_hafnia_less_silica_eV": -1.936, "slab_gap_eV": 3.57, "highest_filled_state_shares": {"O": 0.94, "Si": 0.04, "Hf": 0.0, "La": 0.02, "Nb": 0.0}, "lowest_empty_state_shares": {"O": 0.34, "Si": 0.01, "Hf": 0.1, "La": 0.01, "Nb": 0.55}, "threshold_shift_V": 0.97, "largest_force_left_eV_per_angstrom": 0.127, "dopants": {"La": {"effective_coordination_number": 5.39, "oxygen_bond_angstrom": 2.449, "share_of_its_oxygens_on_Si": 0.56, "share_of_its_oxygens_on_Hf": 0.4}, "Nb": {"effective_coordination_number": 4.67, "oxygen_bond_angstrom": 1.909, "share_of_its_oxygens_on_Si": 0.27, "share_of_its_oxygens_on_Hf": 0.55}}, "Si_O_Si_bridges": 41, "oxygens_on_one_Si": 14, "O_O_bonds": 0}, "HSE06_on_that_structure": {"vacuum_step_hafnia_less_silica_eV": -2.12, "slab_gap_eV": 4.691}, "structure_from_the_learned_potentials": {"cell_angstrom": [10.5, 10.5, 29.0], "elements": "O Si Si Si O O O Si O O O O O O O Si O O Si Si O O Si O O Si O O Si O Si O Si O Si O O O Si O O O O O Si Si O O O Si O O O O Si O O Si O O O O O Si O Si O Si Si Si O O O O Hf O O O Hf Hf O Hf O Hf Hf O O Hf O O O O Hf O O O O Hf Hf O O O Hf O O Hf O O O O Hf O Hf Hf O O Hf Hf Hf O O O O O O O O O Hf O O Hf Hf Hf Hf O O O O Hf O O O O La O O Nb O La O O O La O O O La O Nb O O La O O La", "tags": "0001010110010101001110110111000101111000000100001001010101111010110001011212121111122222121211121222222211212221121212112122121111212212112221111111111111111111111111", "positions_angstrom": [[7.743, 0.365, 5.42], [9.655, 6.299, 8.039], [7.18, 1.645, 6.295], [8.317, 7.169, 10.734], [1.966, 5.513, 5.622], [2.873, 3.922, 9.625], [10.245, 7.582, 7.254], [2.968, 9.155, 10.012], [4.475, 8.604, 9.887], [6.762, 8.245, 5.225], [7.498, 1.3, 7.873], [1.215, 1.82, 11.175], [8.402, 5.485, 7.388], [5.464, 0.355, 12.37], [0.429, 5.288, 7.96], [4.131, 0.957, 11.743], [3.124, 0.401, 6.646], [3.268, 7.054, 7.384], [1.374, 7.747, 12.357], [3.662, 3.812, 11.052], [8.721, 8.537, 11.495], [9.973, 4.476, 5.668], [5.271, 7.345, 10.526], [8.866, 0.456, 12.4], [5.882, 6.712, 7.213], [9.634, 5.848, 12.94], [10.487, 10.225, 10.385], [6.844, 7.352, 10.146], [1.796, 0.036, 7.516], [5.55, 1.588, 6.095], [4.544, 6.226, 7.971], [2.094, 8.145, 10.952], [3.195, 3.532, 8.063], [9.298, 6.737, 9.54], [1.828, 2.31, 12.572], [4.009, 4.003, 15.632], [3.202, 0.062, 10.779], [1.057, 1.199, 8.411], [6.973, 10.341, 8.422], [4.412, 6.795, 5.086], [4.245, 4.676, 7.588], [9.366, 8.758, 5.234], [4.045, 2.17, 8.171], [4.481, 2.365, 10.996], [7.913, 9.271, 5.814], [8.308, 4.665, 5.991], [7.144, 5.593, 5.187], [2.264, 9.379, 8.562], [2.499, 3.758, 12.249], [2.872, 6.86, 5.806], [5.365, 10.351, 8.064], [4.67, 6.19, 9.558], [7.734, 9.245, 7.463], [7.188, 10.275, 9.974], [6.051, 6.814, 5.601], [9.492, 2.17, 9.863], [7.751, 3.126, 5.965], [9.74, 9.784, 11.762], [0.406, 6.437, 12.105], [5.158, 7.437, 12.131], [7.293, 4.613, 15.144], [1.903, 3.441, 7.051], [8.331, 6.111, 11.976], [0.908, 4.65, 6.528], [4.62, 4.898, 11.688], [8.418, 0.411, 15.328], [0.64, 10.018, 6.545], [0.274, 8.526, 6.054], [4.538, 0.976, 7.213], [0.306, 1.283, 9.9], [1.712, 7.989, 5.416], [0.957, 2.321, 13.886], [0.535, 1.873, 17.971], [2.238, 5.898, 22.093], [10.234, 2.599, 19.647], [10.211, 2.402, 21.886], [5.844, 6.78, 17.947], [2.239, 9.398, 22.096], [2.09, 0.517, 18.266], [4.996, 6.092, 19.753], [6.88, 3.2, 12.705], [10.382, 5.822, 19.729], [1.036, 7.642, 20.24], [3.704, 9.397, 23.493], [6.369, 0.654, 22.391], [7.484, 2.405, 22.094], [4.956, 5.903, 21.909], [6.369, 7.652, 22.392], [6.061, 0.64, 20.237], [4.999, 0.651, 23.866], [6.252, 7.727, 20.29], [7.815, 4.154, 23.91], [7.532, 7.893, 18.53], [5.679, 4.178, 20.097], [5.744, 1.841, 17.957], [7.481, 9.404, 22.096], [2.442, 1.087, 16.364], [3.704, 2.396, 23.493], [8.961, 2.402, 23.474], [10.253, 7.652, 23.841], [7.813, 0.655, 23.909], [10.21, 5.901, 21.886], [3.703, 5.897, 23.491], [4.956, 9.402, 21.91], [5.504, 7.34, 14.913], [10.219, 9.216, 19.815], [2.556, 7.646, 23.91], [9.342, 4.36, 18.841], [2.556, 4.147, 23.909], [5.0, 7.648, 23.866], [1.124, 0.647, 22.374], [3.278, 5.635, 18.868], [2.343, 7.543, 18.471], [1.124, 4.147, 22.371], [9.29, 2.934, 15.73], [2.556, 0.647, 23.914], [0.638, 2.162, 15.811], [8.961, 5.901, 23.474], [2.895, 4.57, 17.122], [9.033, 7.355, 19.786], [10.255, 4.149, 23.842], [3.703, 7.766, 20.017], [10.252, 0.652, 23.842], [5.0, 4.151, 23.867], [1.16, 4.086, 16.352], [4.957, 2.404, 21.91], [6.081, 9.398, 18.141], [0.761, 6.301, 17.978], [4.738, 9.467, 19.753], [3.191, 6.966, 16.654], [2.239, 2.396, 22.095], [4.866, 8.199, 16.529], [1.124, 7.648, 22.371], [8.96, 9.402, 23.474], [4.727, 2.409, 19.635], [7.483, 5.902, 22.094], [10.058, 0.402, 15.421], [8.369, 1.91, 19.437], [7.814, 7.652, 23.908], [6.369, 4.153, 22.392], [10.209, 9.402, 21.886], [8.189, 9.367, 14.879], [0.943, 4.121, 20.292], [0.696, 0.587, 20.147], [4.144, 5.834, 13.69], [3.469, 9.288, 17.982], [3.299, 2.985, 18.373], [7.251, 0.775, 18.552], [3.153, 1.372, 13.022], [9.36, 5.142, 16.497], [3.514, 0.657, 19.744], [7.38, 1.438, 14.614], [9.652, 6.576, 14.409], [4.612, 1.606, 15.401], [9.523, 4.262, 13.275], [2.332, 7.409, 13.589], [8.419, 9.712, 19.145], [7.526, 1.812, 10.905], [7.985, 0.572, 16.891], [8.012, 3.344, 14.11], [0.909, 9.273, 18.121], [0.368, 9.039, 12.787], [10.292, 8.488, 15.458], [8.708, 7.46, 17.009], [5.03, 9.913, 15.451], [6.379, 9.021, 13.396]]}, "structure_after_r2SCAN": {"cell_angstrom": [10.5, 10.5, 29.0], "elements": "O Si Si Si O O O Si O O O O O O O Si O O Si Si O O Si O O Si O O Si O Si O Si O Si O O O Si O O O O O Si Si O O O Si O O O O Si O O Si O O O O O Si O Si O Si Si Si O O O O Hf O O O Hf Hf O Hf O Hf Hf O O Hf O O O O Hf O O O O Hf Hf O O O Hf O O Hf O O O O Hf O Hf Hf O O Hf Hf Hf O O O O O O O O O Hf O O Hf Hf Hf Hf O O O O Hf O O O O La O O Nb O La O O O La O O O La O Nb O O La O O La", "tags": "0001010110010101001110110111000101111000000100001001010101111010110001011212121111122222121211121222222211212221121212112122121111212212112221111111111111111111111111", "positions_angstrom": [[7.743, 0.365, 5.42], [9.655, 6.299, 8.039], [7.18, 1.645, 6.295], [8.322, 7.147, 10.713], [1.966, 5.513, 5.622], [2.903, 3.954, 9.621], [10.245, 7.582, 7.254], [3.044, 9.13, 9.946], [4.531, 8.563, 9.734], [6.762, 8.245, 5.225], [7.498, 1.3, 7.873], [1.259, 1.787, 11.071], [8.402, 5.485, 7.388], [5.471, 0.456, 12.434], [0.429, 5.288, 7.96], [4.167, 0.983, 11.667], [3.124, 0.401, 6.646], [3.268, 7.054, 7.384], [1.379, 7.705, 12.22], [3.702, 3.863, 11.042], [8.69, 8.558, 11.405], [9.973, 4.476, 5.668], [5.268, 7.331, 10.483], [8.878, 0.436, 12.331], [5.882, 6.712, 7.213], [9.732, 5.757, 12.817], [10.455, 10.224, 10.279], [6.848, 7.298, 10.14], [1.796, 0.036, 7.516], [5.55, 1.588, 6.095], [4.544, 6.226, 7.971], [2.204, 8.098, 10.891], [3.195, 3.532, 8.063], [9.313, 6.708, 9.544], [1.831, 2.33, 12.453], [4.248, 4.005, 15.536], [3.322, 0.028, 10.71], [1.057, 1.199, 8.411], [6.973, 10.341, 8.422], [4.412, 6.795, 5.086], [4.245, 4.676, 7.588], [9.366, 8.758, 5.234], [4.045, 2.17, 8.171], [4.53, 2.402, 10.948], [7.913, 9.271, 5.814], [8.308, 4.665, 5.991], [7.144, 5.593, 5.187], [2.264, 9.379, 8.562], [2.501, 3.775, 12.18], [2.872, 6.86, 5.806], [5.365, 10.351, 8.064], [4.672, 6.139, 9.564], [7.734, 9.245, 7.463], [7.161, 10.324, 9.987], [6.051, 6.814, 5.601], [9.478, 2.194, 9.86], [7.751, 3.126, 5.965], [9.743, 9.778, 11.658], [0.45, 6.382, 11.912], [5.108, 7.538, 12.068], [7.595, 4.528, 15.152], [1.903, 3.441, 7.051], [8.355, 6.154, 12.0], [0.908, 4.65, 6.528], [4.667, 4.902, 11.757], [8.744, 0.233, 15.16], [0.64, 10.018, 6.545], [0.274, 8.526, 6.054], [4.538, 0.976, 7.213], [0.283, 1.292, 9.852], [1.712, 7.989, 5.416], [0.932, 2.333, 13.733], [0.884, 1.783, 17.807], [2.713, 5.882, 21.892], [10.677, 2.582, 19.479], [10.686, 2.387, 21.685], [6.35, 6.819, 17.734], [2.714, 9.382, 21.895], [2.63, 0.616, 18.084], [5.483, 6.077, 19.465], [6.798, 2.994, 12.946], [10.876, 5.83, 19.534], [1.535, 7.639, 20.032], [4.179, 9.381, 23.292], [6.844, 0.638, 22.19], [7.959, 2.389, 21.893], [5.431, 5.887, 21.708], [6.844, 7.636, 22.191], [6.535, 0.626, 20.07], [5.474, 0.635, 23.665], [6.728, 7.692, 20.094], [8.29, 4.138, 23.709], [8.03, 7.932, 18.375], [6.094, 4.157, 19.896], [6.23, 1.891, 17.849], [7.956, 9.388, 21.896], [2.805, 1.164, 16.142], [4.179, 2.381, 23.292], [9.436, 2.386, 23.273], [10.728, 7.637, 23.64], [8.288, 0.639, 23.708], [10.685, 5.886, 21.685], [4.178, 5.881, 23.29], [5.431, 9.387, 21.709], [5.872, 7.376, 14.713], [10.73, 9.232, 19.595], [3.031, 7.631, 23.709], [9.777, 4.372, 18.728], [3.031, 4.131, 23.708], [5.475, 7.633, 23.666], [1.6, 0.632, 22.173], [3.841, 5.61, 18.418], [2.806, 7.577, 18.176], [1.599, 4.131, 22.17], [9.53, 2.836, 15.63], [3.031, 0.631, 23.713], [0.89, 2.043, 15.67], [9.436, 5.885, 23.273], [3.136, 4.251, 17.08], [9.531, 7.355, 19.604], [10.73, 4.133, 23.641], [4.182, 7.699, 19.727], [10.727, 0.636, 23.641], [5.475, 4.135, 23.667], [1.397, 3.974, 16.192], [5.432, 2.388, 21.71], [6.554, 9.432, 17.976], [1.299, 6.213, 17.774], [5.194, 9.448, 19.575], [3.576, 7.335, 16.316], [2.714, 2.38, 21.895], [5.337, 8.312, 16.333], [1.599, 7.632, 22.171], [9.435, 9.386, 23.273], [5.196, 2.338, 19.518], [7.958, 5.887, 21.894], [10.389, 0.26, 15.179], [8.814, 1.937, 19.267], [8.289, 7.636, 23.707], [6.844, 4.137, 22.191], [10.684, 9.386, 21.685], [8.473, 9.209, 14.706], [1.435, 4.114, 20.083], [1.199, 0.592, 19.983], [4.248, 5.985, 13.737], [3.955, 9.406, 17.851], [3.566, 2.712, 18.326], [7.707, 0.784, 18.372], [3.15, 1.386, 12.909], [9.652, 5.067, 16.396], [3.997, 0.617, 19.692], [7.667, 1.29, 14.565], [9.916, 6.389, 14.303], [5.005, 1.627, 14.795], [9.554, 4.143, 12.972], [2.212, 7.437, 13.566], [8.895, 9.727, 19.04], [7.515, 1.883, 10.892], [8.465, 0.432, 16.756], [8.224, 3.243, 14.094], [1.395, 9.279, 17.911], [0.381, 9.0, 12.617], [10.745, 8.37, 15.239], [9.211, 7.438, 16.879], [5.424, 9.972, 15.228], [6.657, 9.035, 13.175]]}, "run_times": ["melt and quench of 2 cells with the learned potential PET-MAD, 64 runs (166 atoms): 2,450 to 6,468 s each on 4 vCPUs (AMD EPYC, Intel Xeon).", "r²SCAN relaxation, 128 runs (166 atoms): 124 to 1,191 s each on 16 vCPUs (AMD EPYC, Intel Xeon).", "HSE06 single point, 4 runs (166 atoms): 526 to 824 s each on 16 vCPUs (AMD EPYC, Intel Xeon)."]}